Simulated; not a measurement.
{"formula": "Ce2CoZrS5", "space_group": "Cmc2_1", "property": "band gap", "method": {"name": "HSE06, without phonons or spin–orbit coupling", "program": "dft", "known_error": "In our tests HSE06 left no gap in two magnets that are measured to have one of about 1 eV or more."}, "notes": ["The calculation keeps the crystal's symmetry, so it could miss a gap that needs orbitals or charges to order, or atoms to pair.", "The remaining notes are on the crystal's structure and ground state.", "r²SCAN leaves the 4f electron of trivalent Ce at the Fermi level, which can make an insulator a metal. A partly filled 4f shell has several states in r²SCAN, and a calculation can end in one that is up to 0.1 eV per atom above the lowest.", "r²SCAN can give a metal moments that are too large, or that the real one lacks, and can choose the wrong order.", "r²SCAN puts the magnetic metals Cr, Fe and Co too low in energy beside many of their compounds, so this crystal's energy above the hull may be too high."], "caution": "The crystal's structure or ground state is in some doubt; see the notes after the results.", "values": {"band_gap_eV": 0.0}, "structure": {"cell": {"a": 3.874, "b": 16.481, "c": 11.625}, "sites": [["Ce", "4a", 0, 0.1243, 0], ["Ce", "4a", 0, 0.1177, 0.3727], ["Co", "4a", 0, 0.4372, 0.1174], ["Zr", "4a", 0, 0.1856, 0.6895], ["S", "4a", 0, 0.0361, 0.7102], ["S", "4a", 0, 0.2983, 0.3453], ["S", "4a", 0, 0.3086, 0.0374], ["S", "4a", 0, 0.3477, 0.6873], ["S", "4a", 0, 0.5022, 0.9451]], "relaxed_in": "r²SCAN", "starting_structure": "a calculated one from the Alexandria database"}, "ground_state": {"method": "r²SCAN", "program": "dft", "energy_above_hull_meV_per_atom": 72, "band_gap_eV": 0.0, "magnetic_order": "ferrimagnetic", "kind_of_order_is_decided_in_this_method": false}, "notes_on_the_results": {"notes": ["The valence and conduction bands overlap, by at least 0.04 eV.", "It isn't counted as a half-metal in HSE06: the majority spin has a gap of 0.16 eV, but the Fermi level lies at or beyond its upper edge.", "The remaining notes are on the crystal's structure and ground state.", "The crystal's relaxation moved far from the starting structure.", "In its magnetic order, a distortion shifts atoms by up to 0.08 Å, which is averaged out in the structure that is given.", "The ground state's bands, in r²SCAN, touch or overlap only slightly, and that functional can close a real gap."]}, "run_times": {"this_property": ["HSE06 single point with band energies, with its SCF unconverged, 2 runs (36 atoms, 20 k-points, bands at 10 k-points, spin-polarised): 11 to 20 min each on 32 vCPUs (Intel Xeon).", "PBEsol+U single point, with its SCF unconverged, 2 runs (36 atoms, 4 k-points, spin-polarised): 9.3 to 22 min each on 16 vCPUs (Intel Xeon).", "PBEsol+U single point (36 atoms, 4 k-points, spin-polarised): 12 min on 16 vCPUs (Intel Xeon).", "PBEsol+U single point (36 atoms, 4 k-points, spin-polarised): 2.7 min on 4 vCPUs (Intel Xeon).", "PBEsol+U search for the lowest filling of the orbitals (36 atoms, 4 k-points, spin-polarised, light settings): 5.0 min on 16 vCPUs (Intel Xeon).", "HSE06 single point with band energies (36 atoms, 20 k-points, bands at 10 k-points, spin-polarised): 96 min on 32 vCPUs (Intel Xeon).", "Together these used 81 vCPU-hours."]}}